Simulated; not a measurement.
{"formula": "LuAsO4", "space_group": "I4_1/amd", "property": "relaxed structure and formation energy", "method": {"name": "r²SCAN", "program": "dft", "known_error": "On oxides and halides in our tests, it missed measured formation enthalpies by 0.07 eV per atom and volumes by 1% on average. Its competing phases and elements may have used one too. Put on one zero, their energies agreed within 0.13 meV per atom in nine of ten, but about one magnetic run in fifty ended in another state."}, "notes": ["A learned potential took the relaxation's first steps, and DFT finished it. No distortion of lower symmetry was looked for, except any that an order of spins or orbitals brings, so the crystal may be unstable against one.", "The hull is built from a list of measured and predicted phases of these elements, in the same method. Most of those were relaxed by a learned potential and then loosely by DFT, which in a few left the potential's cell as it was.", "The formation energy is relative to hcp Lu (ferromagnetic in r²SCAN, unlike the real metal; the moments lower that metal by about 25 meV per Lu atom), black As (not its usual form) and O₂ molecules.", "The gap in r²SCAN is typically 20 to 30% too narrow, by our tests."], "structure": {"origin_choice": 2, "cell": {"a": 6.958, "c": 6.234}, "sites": [["Lu", "4a", 0, 0.75, 0.125], ["As", "4b", 0, 0.25, 0.375], ["O", "16h", 0, 0.067, 0.1976]], "relaxed_in": "r²SCAN", "before_relaxation": {"source": "a measured one from the Crystallography Open Database", "space_group": "I4_1/amd", "origin_choice": 2, "cell": {"a": 6.949, "c": 6.227}, "sites": [["Lu", "4a", 0, 0.75, 0.125], ["As", "4b", 0, 0.25, 0.375], ["O", "16h", 0, 0.0667, 0.1989]]}}, "values": {"formation_energy_eV_per_atom": -2.58, "energy_above_hull_meV_per_atom": 0, "cohesive_energy_eV_per_atom": 5.67, "band_gap_eV": 4.71, "gap_is_direct": true, "least_direct_gap_eV": 4.71, "density_g_per_cm3": 6.91, "volume_Å3_per_atom": 12.57, "magnetic_order": "none", "dimensions_of_bonding": 3, "is_polar": false, "nearest_neighbours_Å": {"As–O": 1.69, "Lu–O": 2.25}, "neighbours": {"Lu": "8 O (4 at 2.25 and 4 at 2.38 Å)", "As": "4 O at 1.69 Å [AsO₄ tetrahedron, angles 98 to 115°]", "O": "1 As at 1.69 Å and 2 Lu at 2.25 and 2.38 Å"}, "shortest_distances_of_other_pairs_Å": {"Lu–Lu": 3.81}, "lowest_mixture_of_other_formulas": [{"formula": "LuAs3O9", "space_group": "Cc", "share_of_atoms": 0.722, "formation_energy_eV_per_atom": -1.801, "structure_is_by_analogy": true}, {"formula": "Lu2O3", "space_group": "Ia-3", "share_of_atoms": 0.278, "formation_energy_eV_per_atom": -3.86, "structure_is_from": "the Materials Project"}], "energy_above_that_mixture_meV_per_atom": -207}, "measured": ["Measured at an unlisted temperature: a = 6.949 Å and c = 6.227 Å (Lohmüller et al., Acta Crystallographica B, 1973; COD 9011135). The relaxed volume is 0.4% larger. In the measured cell, the relaxed fractional coordinates put every atom within 0.01 Å of its measured place.", "The measured highest Raman-active phonon that isn't an LO mode is 905 cm⁻¹, the highest Raman-active mode, at room temperature, by Raman scattering, on a single crystal (Barros de Oliveira, thesis, 2012).", "Measured: volume 12.53 Å³/atom (diffraction)."], "notes_on_the_results": {"notes": ["Through its 8 O, Lu shares edges with 4 Lu and 2 As, and corners with 4 As. Through its 4 O, As shares edges with 2 Lu, and corners with 4 Lu.", "Another structure of this formula, one built by analogy with a form of NdAsO₄, in space group I4_1/a, lies 8 meV per atom above the crystal.", "The relaxed crystal is itself among the listed phases, one from the Materials Project, and the Materials Project or the COD lists a sample in its space group.", "No moments survive from a start with parallel spins.", "The band gap is direct, at Γ."]}, "run_times": {"relaxation_and_ground_state": ["r²SCAN single point, 2 runs (12 atoms): 9 s (4×4×4 k-mesh, spin-polarised) and 20 s (256 k-points) on 4 vCPUs (Intel Xeon).", "r²SCAN relaxation (12 atoms, 4×4×4 k-mesh, 5 steps): 8 s on 4 vCPUs (Intel Xeon 6975P-C).", "r²SCAN single point with band energies, 3 runs (12 atoms, 4×4×4 k-mesh): from 5 s (bands at 10 k-points) to 11 s (bands at 60 k-points) on 4 vCPUs, summing to 23 s.", "Together these used 4.0 vCPU-minutes."]}}